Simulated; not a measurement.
{"formula": "TlCdZrF7", "space_group": "Cmcm", "property": "lattice thermal conductivity", "of": {"temperature_K": 300}, "method": {"name": "harmonic phonons by finite displacements in r²SCAN", "program": "Our DFT code for the forces and phonopy 4.13 for the interpolation, with our own scripts for the force constants and sums", "known_error": "In our tests of r²SCAN, 11 of 136 crystals with a measured structure had an imaginary mode, and in 7 crystals whose lowest mode was at 20i to 73i cm⁻¹, VASP's lay within 9 cm⁻¹ of it."}, "notes": ["Wavevectors q are in the reciprocal axes of the conventional cell.", "The vibrations are calculated without spin–orbit coupling, which can shift them with such heavy atoms.", "The remaining notes are on the crystal's structure and ground state.", "The gap of a halide in r²SCAN is typically 25 to 35% too narrow, by our tests.", "With spin–orbit coupling a gap in r²SCAN is usually too narrow, so it needn't be nearer the real one than the gap without."], "caution": "Some of these results are doubtful; see the notes after them.", "values": {"conductivity_W_per_m_K": null}, "structure": {"cell": {"a": 6.835, "b": 11.073, "c": 8.512}, "sites": [["Tl", "4a", 0, 0, 0], ["Cd", "4c", 0, 0.3077, 0.25], ["Zr", "4c", 0, 0.693, 0.25], ["F", "4c", 0, 0.5094, 0.25], ["F", "8f", 0, 0.2962, 0.5132], ["F", "8g", 0.1774, 0.8493, 0.25], ["F", "8g", 0.2043, 0.1413, 0.25]], "relaxed_in": "r²SCAN", "starting_structure": "a calculated one from the Materials Project"}, "ground_state": {"method": "r²SCAN", "program": "our DFT code", "energy_above_hull_meV_per_atom": 2, "magnetic_order": "none"}, "notes_on_the_results": {"notes": ["No conductivity was calculated, since the Boltzmann equation needs every phonon to be real.", "There are imaginary modes at 5 of the 6 wavevectors that were calculated. The lowest calculated mode is 44i cm⁻¹ at q = (1/2, 1/2, 0). It has 95% of its kinetic energy on F. F moves furthest. So the crystal would distort at 0 K, unless zero-point motion prevents it. Heat can make such a structure stable, which harmonic phonons can't show."]}, "run_times": {"this_property": ["Our DFT code, r²SCAN single point (20 atoms, 48 k-points): 18 s on 4 vCPUs (AMD EPYC).", "Our DFT code, r²SCAN single point, 89 runs: from 9 s (20 atoms, 48 k-points) to 38 s (40 atoms, 24 k-points) on 16 vCPUs (AMD EPYC), summing to 29 min.", "Our DFT code, r²SCAN DFPT permittivity and Born charges with their ground state (20 atoms, 36 k-points, further k-points of its own for the field's response): 15 s on 16 vCPUs (AMD EPYC).", "phonopy, phonon spectrum and thermal properties from given force constants (20 atoms): 4 s on 4 vCPUs (AMD EPYC).", "phonopy, phonon density of states from given force constants (20 atoms): 2 s on 4 vCPUs (AMD EPYC).", "Together these used 7.7 vCPU-hours."]}}